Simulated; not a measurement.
{"material": "amorphous SiO₂/largely crystalline HfO₂ with an oxide layer of 75% Sn and 25% Mo", "family": "dipole layers between amorphous silica and largely crystalline hafnia", "design": {"dopant": "Sn", "codopant": "Mo", "share": 25}, "added_cations_1e14_per_cm2": {"Mo": 1.81, "Sn": 5.44}, "method": "Learned potentials made this structure. NEP89 quenched the two films, and PET-MAD relaxed them, and then, with every mass set to 25 u, melted the middle of the stack at 5000 K, held it at 3200 K for 4.5 ps, cooled it to 1400 K in 9 ps and then to 100 K, and relaxed it. r²SCAN at 500 eV (PAW, Γ point, dipole correction) then relaxed it for up to 12 steps, towards 0.12 eV/Å. Atoms tagged 0 stayed where the potentials put them, and those tagged 2 moved as one body. The undoped stacks' and crystalline oxides' values were calculated beforehand in the DFT code, with the same PAW files. A threshold shift is the vacuum step of a blank, which is the same stack with a layer of HfO₂, less this stack's.", "check_against_measurements": "This method missed its check: for six elements, differences between mean shifts were 0.32 V off, where 0.25 was allowed and predicting no change gives 0.44. That supports a large change's direction, and not its size. The other quantities are unchecked. No measured shift was compared for Mo. No measured shift was compared for Sn.", "limits": "There is no silicon channel, gate metal or fixed charge, and the layer was put at the interface by hand. The potentials have no explicit long-range electrostatics. PET-MAD's energies favour large dipoles more than r²SCAN's do, so it probably exaggerates differences between layers. The slab's free faces can set its gap. The melt's height is fixed by an assumed volume for each oxide, which the added thickness mostly repeats.", "note": "This is one small glass. Its step scatters from glass to glass by 0.6 to 1.2 V, depending on the layer, so only the mean of many is a prediction. A state's shares are as the DFT code divides it among the atoms, and another division would give other shares.", "zero_of_the_shifts": "The blank only adds HfO₂ to HfO₂, which should shift nothing, yet its vacuum step lies 0.26 ± 0.05 V from that of the stack with no layer, for an unknown cause. So the zero of these shifts is unsure by about that much, and those from the blank were mostly more negative than the measured ones. This layer's mean shift is negative from the blank and positive from the stack with no layer, so the calculation doesn't show which way it moves a threshold.", "threshold_shift_of_all_cells_V": {"mean": -0.128, "standard_error": 0.074, "cells": 120, "mean_from_the_stack_with_no_layer": 0.146}, "r2SCAN": {"vacuum_step_hafnia_less_silica_eV": -1.323, "slab_gap_eV": 1.858, "highest_filled_state_shares": {"Si": 0.0, "O": 0.94, "Hf": 0.06, "Sn": 0.0, "Mo": 0.0}, "lowest_empty_state_shares": {"Si": 0.01, "O": 0.39, "Hf": 0.01, "Sn": 0.07, "Mo": 0.52}, "threshold_shift_V": -0.542, "largest_force_left_eV_per_angstrom": 0.06, "dopants": {"Mo": {"effective_coordination_number": 4.4, "oxygen_bond_angstrom": 1.821, "share_of_its_oxygens_on_Si": 0.1, "share_of_its_oxygens_on_Hf": 0.5}, "Sn": {"effective_coordination_number": 4.24, "oxygen_bond_angstrom": 1.979, "share_of_its_oxygens_on_Si": 0.25, "share_of_its_oxygens_on_Hf": 0.4}}, "Si_O_Si_bridges": 45, "oxygens_on_one_Si": 6, "O_O_bonds": 0}, "structure_from_the_learned_potentials": {"cell_angstrom": [10.5, 10.5, 30.0], "elements": "Si O O O O Si O Si O O O O O O O O Si O O O O Si Si O Si Si Si Si O O O O O O O O O Si O O O Si Si O O O Si O Si Si Si Si O O Si O O O O O O O Si Si O O Si Si O Si O O O O O O O Hf O O O O O O Hf Hf Hf Hf Hf Hf Hf O O Hf Hf Hf Hf Hf Hf Hf Hf Hf Hf O O O O O Hf O O O Hf O O Hf O O O O O O O O O O O O O Hf O O Hf O O O O O Hf O O O O O Sn Sn Mo O O O Sn O O O O O O O Sn O O O O O O O Sn O Sn Mo", "tags": "00000110011001011111111110001000100000011011111001110100100101001111111022111212111212111222212111111221221221112122111222122212221122221112211211111111111111111111111111", "positions_angstrom": [[9.438, 1.567, 7.466], [3.667, 6.087, 7.626], [10.252, 8.343, 5.846], [7.912, 2.169, 7.619], [0.241, 3.894, 8.747], [1.985, 8.299, 13.208], [4.428, 4.668, 12.821], [0.986, 3.529, 7.374], [6.335, 0.138, 7.381], [7.0, 5.643, 11.54], [4.993, 10.31, 10.921], [3.45, 8.221, 9.149], [4.907, 9.695, 5.489], [1.159, 1.948, 11.229], [9.073, 8.654, 8.345], [1.067, 4.108, 12.852], [0.674, 5.564, 12.328], [6.948, 1.508, 11.619], [0.845, 5.533, 10.715], [4.517, 9.71, 16.03], [3.238, 8.83, 12.341], [6.356, 6.93, 10.782], [7.123, 2.193, 13.078], [0.726, 9.22, 12.852], [10.158, 4.958, 9.772], [6.342, 1.71, 7.736], [2.511, 9.424, 8.559], [1.383, 8.343, 6.049], [8.632, 8.933, 12.904], [2.467, 2.821, 7.496], [5.47, 8.047, 7.429], [5.261, 2.635, 6.92], [7.875, 3.625, 12.951], [9.355, 0.16, 6.686], [1.267, 4.969, 6.7], [10.402, 2.577, 6.61], [9.43, 6.233, 9.086], [3.481, 10.419, 5.901], [10.253, 1.352, 8.86], [1.722, 10.315, 9.677], [5.363, 6.466, 9.594], [2.72, 5.62, 6.379], [4.329, 3.036, 12.772], [9.039, 4.208, 10.688], [5.875, 1.749, 9.261], [5.564, 7.821, 11.876], [1.364, 2.516, 12.773], [7.583, 8.795, 6.101], [6.082, 9.27, 6.565], [5.576, 1.335, 10.762], [4.796, 9.248, 12.158], [9.036, 7.695, 9.6], [2.229, 6.995, 5.615], [9.872, 0.106, 11.101], [9.071, 9.065, 6.757], [2.196, 9.582, 5.33], [0.033, 10.443, 15.941], [1.453, 8.596, 7.655], [3.56, 4.339, 5.713], [7.524, 7.814, 10.144], [3.37, 10.364, 7.541], [10.036, 8.085, 10.799], [4.518, 7.212, 8.438], [3.714, 2.834, 6.4], [7.37, 6.304, 14.062], [9.555, 5.786, 12.664], [9.899, 9.234, 11.948], [8.354, 4.847, 12.02], [0.467, 1.73, 13.846], [0.523, 0.831, 10.203], [4.524, 2.463, 11.27], [3.457, 1.497, 5.47], [0.266, 9.814, 22.643], [3.77, 2.04, 22.851], [0.482, 8.716, 18.767], [9.045, 0.716, 20.777], [5.477, 0.625, 20.854], [7.269, 0.568, 24.232], [3.55, 3.613, 18.95], [7.265, 9.814, 22.645], [7.306, 8.957, 15.681], [3.826, 6.209, 19.233], [1.931, 6.001, 20.888], [5.517, 6.975, 24.663], [7.536, 4.817, 20.388], [3.768, 0.566, 24.23], [4.518, 5.039, 17.512], [1.959, 2.037, 19.239], [0.163, 9.914, 20.494], [2.017, 8.405, 23.128], [9.018, 3.158, 23.147], [9.016, 4.532, 24.616], [2.019, 1.718, 24.667], [7.335, 10.082, 20.534], [5.518, 8.405, 23.127], [9.176, 2.119, 19.338], [3.534, 4.746, 20.627], [5.334, 2.138, 19.461], [5.571, 7.78, 19.131], [2.1, 7.431, 19.316], [3.699, 10.098, 20.58], [7.267, 5.824, 24.242], [3.767, 5.825, 24.241], [5.525, 8.517, 21.014], [9.017, 6.974, 24.662], [5.516, 9.779, 24.594], [6.991, 9.062, 18.868], [2.015, 4.532, 24.616], [5.519, 3.157, 23.148], [9.006, 1.917, 17.164], [2.298, 7.942, 17.149], [7.204, 1.398, 19.157], [0.267, 5.824, 24.24], [6.331, 5.939, 19.288], [3.766, 4.565, 22.662], [0.268, 0.568, 24.23], [8.071, 3.816, 18.655], [6.302, 1.4, 16.441], [1.962, 0.64, 20.77], [0.266, 4.566, 22.661], [5.517, 4.533, 24.616], [7.268, 4.566, 22.661], [2.027, 3.376, 20.979], [0.268, 2.043, 22.852], [9.02, 9.777, 24.595], [2.016, 6.974, 24.661], [0.335, 3.486, 19.026], [3.768, 7.288, 22.846], [0.266, 7.288, 22.844], [9.018, 8.404, 23.128], [9.073, 5.972, 20.523], [5.479, 3.605, 20.894], [2.019, 3.157, 23.147], [9.018, 1.717, 24.669], [7.267, 7.288, 22.844], [7.27, 2.042, 22.853], [0.814, 5.916, 18.611], [5.594, 2.479, 13.659], [0.224, 4.923, 20.519], [5.52, 1.717, 24.67], [2.019, 9.779, 24.596], [3.743, 8.772, 19.091], [5.771, 3.403, 17.883], [3.763, 9.813, 22.642], [6.4, 0.027, 15.016], [1.078, 4.456, 17.236], [7.368, 2.804, 16.986], [1.578, 6.742, 12.956], [2.215, 8.538, 14.815], [8.998, 8.776, 21.016], [8.439, 7.858, 14.542], [10.421, 3.893, 15.788], [5.333, 4.842, 15.762], [2.926, 2.42, 13.265], [1.943, 8.632, 20.973], [2.793, 5.165, 16.639], [7.683, 3.79, 15.691], [5.37, 9.968, 13.461], [0.482, 8.769, 16.74], [7.783, 1.179, 14.13], [4.43, 7.32, 14.471], [1.712, 2.388, 17.141], [9.946, 7.442, 15.728], [3.74, 1.023, 19.0], [9.09, 3.402, 20.996], [4.858, 7.189, 17.1], [5.545, 5.678, 14.067], [0.272, 0.885, 18.972], [0.223, 1.894, 15.813], [3.786, 8.15, 15.937]]}, "structure_after_r2SCAN": {"cell_angstrom": [10.5, 10.5, 30.0], "elements": "Si O O O O Si O Si O O O O O O O O Si O O O O Si Si O Si Si Si Si O O O O O O O O O Si O O O Si Si O O O Si O Si Si Si Si O O Si O O O O O O O Si Si O O Si Si O Si O O O O O O O Hf O O O O O O Hf Hf Hf Hf Hf Hf Hf O O Hf Hf Hf Hf Hf Hf Hf Hf Hf Hf O O O O O Hf O O O Hf O O Hf O O O O O O O O O O O O O Hf O O Hf O O O O O Hf O O O O O Sn Sn Mo O O O Sn O O O O O O O Sn O O O O O O O Sn O Sn Mo", "tags": "00000110011001011111111110001000100000011011111001110100100101001111111022111212111212111222212111111221221221112122111222122212221122221112211211111111111111111111111111", "positions_angstrom": [[9.438, 1.567, 7.466], [3.667, 6.087, 7.626], [10.252, 8.343, 5.846], [7.912, 2.169, 7.619], [0.241, 3.894, 8.747], [1.945, 8.24, 13.201], [4.366, 4.605, 12.758], [0.986, 3.529, 7.374], [6.335, 0.138, 7.381], [6.988, 5.599, 11.511], [4.952, 10.243, 10.896], [3.45, 8.221, 9.149], [4.907, 9.695, 5.489], [1.111, 1.916, 11.245], [9.073, 8.654, 8.345], [0.958, 4.036, 12.897], [0.621, 5.505, 12.369], [6.894, 1.415, 11.64], [0.816, 5.496, 10.76], [4.477, 9.461, 16.137], [3.203, 8.704, 12.305], [6.353, 6.904, 10.784], [7.078, 2.126, 13.084], [0.709, 9.179, 12.825], [10.148, 4.952, 9.776], [6.342, 1.71, 7.736], [2.511, 9.424, 8.559], [1.383, 8.343, 6.049], [8.609, 8.836, 12.877], [2.467, 2.821, 7.496], [5.47, 8.047, 7.429], [5.261, 2.635, 6.92], [7.88, 3.527, 12.925], [9.355, 0.16, 6.686], [1.267, 4.969, 6.7], [10.402, 2.577, 6.61], [9.43, 6.233, 9.086], [3.481, 10.419, 5.901], [10.253, 1.352, 8.86], [1.712, 10.304, 9.68], [5.356, 6.46, 9.593], [2.72, 5.62, 6.379], [4.27, 2.974, 12.742], [9.038, 4.193, 10.694], [5.88, 1.723, 9.267], [5.584, 7.804, 11.888], [1.298, 2.448, 12.802], [7.583, 8.795, 6.101], [6.082, 9.27, 6.565], [5.541, 1.267, 10.75], [4.742, 9.188, 12.136], [9.026, 7.689, 9.593], [2.229, 6.995, 5.615], [9.838, 0.068, 11.088], [9.071, 9.065, 6.757], [2.196, 9.582, 5.33], [-0.228, 10.206, 15.879], [1.453, 8.596, 7.655], [3.56, 4.339, 5.713], [7.522, 7.794, 10.152], [3.37, 10.364, 7.541], [10.039, 8.055, 10.785], [4.518, 7.212, 8.438], [3.714, 2.834, 6.4], [7.264, 6.071, 14.082], [9.491, 5.759, 12.701], [9.877, 9.194, 11.933], [8.312, 4.788, 12.024], [0.42, 1.604, 13.845], [0.499, 0.805, 10.205], [4.467, 2.369, 11.257], [3.457, 1.497, 5.47], [-0.085, 9.514, 22.654], [3.419, 1.74, 22.862], [0.209, 8.46, 18.724], [8.695, 0.421, 20.785], [5.126, 0.351, 20.862], [6.918, 0.268, 24.243], [3.213, 3.308, 18.97], [6.913, 9.514, 22.656], [7.251, 8.718, 15.542], [3.485, 5.902, 19.225], [1.594, 5.71, 20.89], [5.165, 6.675, 24.674], [7.188, 4.516, 20.452], [3.417, 0.267, 24.241], [4.16, 4.751, 17.503], [1.615, 1.745, 19.252], [-0.181, 9.614, 20.498], [1.666, 8.105, 23.138], [8.666, 2.859, 23.158], [8.664, 4.233, 24.628], [1.667, 1.418, 24.678], [6.984, 9.787, 20.54], [5.166, 8.105, 23.138], [8.826, 1.82, 19.346], [3.188, 4.446, 20.635], [4.989, 1.846, 19.451], [5.244, 7.475, 19.163], [1.776, 7.14, 19.309], [3.354, 9.809, 20.592], [6.915, 5.525, 24.253], [3.415, 5.525, 24.252], [5.192, 8.236, 21.032], [8.665, 6.674, 24.674], [5.164, 9.479, 24.605], [6.643, 8.769, 18.875], [1.664, 4.233, 24.627], [5.167, 2.857, 23.159], [8.714, 1.687, 17.154], [2.077, 7.697, 17.099], [6.861, 1.1, 19.15], [-0.085, 5.524, 24.251], [5.98, 5.636, 19.377], [3.414, 4.265, 22.673], [-0.083, 0.268, 24.242], [7.704, 3.531, 18.685], [6.087, 1.146, 16.385], [1.618, 0.354, 20.782], [-0.085, 4.266, 22.672], [5.166, 4.233, 24.627], [6.916, 4.267, 22.672], [1.671, 3.088, 20.986], [-0.084, 1.743, 22.863], [8.669, 9.478, 24.606], [1.665, 6.674, 24.672], [-0.025, 3.212, 19.035], [3.416, 6.988, 22.857], [-0.085, 6.988, 22.855], [8.666, 8.104, 23.139], [8.729, 5.666, 20.562], [5.134, 3.3, 20.905], [1.668, 2.857, 23.158], [8.667, 1.417, 24.68], [6.916, 6.988, 22.856], [6.918, 1.743, 22.864], [0.478, 5.643, 18.614], [5.556, 2.47, 13.631], [-0.118, 4.634, 20.545], [5.169, 1.417, 24.681], [1.667, 9.48, 24.607], [3.42, 8.471, 19.119], [5.414, 3.104, 17.846], [3.411, 9.513, 22.654], [6.383, -0.166, 14.963], [0.716, 4.178, 17.252], [7.069, 2.581, 17.006], [1.522, 6.677, 13.008], [2.171, 8.51, 14.798], [8.658, 8.481, 21.01], [8.407, 7.615, 14.413], [10.099, 3.651, 15.761], [5.015, 4.648, 15.758], [2.868, 2.381, 13.262], [1.592, 8.333, 20.974], [2.444, 4.839, 16.651], [7.366, 3.616, 15.74], [5.21, 9.952, 13.466], [0.307, 8.568, 16.707], [7.728, 1.1, 14.145], [4.343, 7.18, 14.49], [1.357, 2.117, 17.155], [9.884, 7.218, 15.626], [3.391, 0.725, 19.008], [8.746, 3.098, 21.009], [4.585, 6.89, 17.137], [5.417, 5.52, 14.124], [-0.074, 0.595, 18.99], [-0.082, 1.665, 15.77], [3.65, 7.973, 15.957]]}, "run_times": ["melt and quench of 2 cells with the learned potential PET-MAD, 64 runs (170 atoms): 3,435 to 5,877 s each on 4 vCPUs (AMD EPYC, Intel Xeon).", "r²SCAN relaxation, 128 runs (170 atoms): 149 to 1,060 s each on 16 vCPUs (AMD EPYC, Intel Xeon).", "HSE06 single point, 3 runs (170 atoms): 478 to 799 s each on 16 vCPUs (AMD EPYC, Intel Xeon)."]}